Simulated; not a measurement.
{"formula": "C16H12N2O8", "space_group": "P-1", "property": "point defect", "of": {"defect": "N vacancy", "site": ["N", "2i", 0.2288, 0.1885, 0.6306]}, "method": {"name": "DD-RSH-CAM supercell at one k-point, with the atoms held where r²SCAN+rVV10 left them after a search in PBEsol, and corrected for its size", "program": "VASP 6.6.1, with our DFT code for the band gap and the permittivities, and pydefect 0.10.1 for the correction", "known_error": "Seven anion vacancies' levels were 0.2 eV from measured ones on average."}, "notes": ["Charges from +3 to −1 were calculated, in a supercell of 152 atoms whose images lie 10.2 Å apart. There, at one mean-value k-point, away from Γ, VASP relaxed 15 defect structures with PBEsol, and then, with r²SCAN+rVV10, the best at each charge that the defect held. A relaxation stops, often at its first step in the second functional, once it is predicted to gain under 4 meV more in the first or 8 meV in the second, and that gain is counted. One that runs out of steps may have up to 50 meV left. The size correction (after Kumagai and Oba) uses a static permittivity of 2.9 to 4.4 by axis. Of two sites it is on the one that is lowest at a charge of +1, by 0.43 eV in PBEsol. Its other charges were started only there, and on another site its levels may differ.", "Only the nearest neighbours are listed, so longer bonds may be left out.", "In our tests on nine oxides of Zn, Cd or main-group metals, DD-RSH-CAM's gap was always wider than the measured one, by 0.7 eV on average. So this gap may be too wide, and levels may lie nearer one edge or both than is given.", "The remaining notes are on the crystal's structure and ground state.", "In a crystal of molecules, the gap in r²SCAN+rVV10 was typically 35 to 45% narrower than by G₀W₀ in our tests."], "caution": "Some of these results are doubtful; see the notes after them.", "values": {"host_band_gap_eV": 4.75, "stable_charges": [0, -1], "transition_levels": [{"charges": "0/-1", "above_valence_band_eV": 4.21, "below_conduction_band_eV": 0.53}]}, "structure": {"cell": {"a": 8.009, "b": 9.905, "c": 10.643, "alpha": 109.5, "beta": 95.32, "gamma": 111.68}, "sites": [["C", "2i", 0.0116, 0.2828, 0.444], ["C", "2i", 0.0396, 0.1712, 0.6302], ["C", "2i", 0.0665, 0.7506, 0.7943], ["C", "2i", 0.0426, 0.8982, 0.2849], ["C", "2i", 0.0543, 0.7821, 0.4536], ["C", "2i", 0.1078, 0.7974, 0.6879], ["C", "2i", 0.0997, 0.3767, 0.2259], ["C", "2i", 0.139, 0.4185, 0.1068], ["C", "2i", 0.1739, 0.4163, 0.4631], ["C", "2i", 0.2208, 0.4602, 0.3558], ["C", "2i", 0.2228, 0.922, 0.2784], ["C", "2i", 0.2365, 0.8097, 0.4455], ["C", "2i", 0.3068, 0.1416, 0.0555], ["C", "2i", 0.3188, 0.875, 0.3579], ["C", "2i", 0.3169, 0.9986, 0.1908], ["C", "2i", 0.343, 0.5871, 0.0243], ["H", "2i", 0.0346, 0.0654, 0.7749], ["H", "2i", 0.1632, 0.8132, 0.8945], ["H", "2i", 0.2358, 0.8995, 0.7074], ["H", "2i", 0.198, 0.155, -0.0012], ["H", "2i", 0.2393, 0.6222, 0.9903], ["H", "2i", 0.3157, 0.7778, 0.5093], ["H", "2i", 0.3504, 0.5604, 0.3751], ["H", "2i", 0.3689, 0.0774, 0.9861], ["H", "2i", 0.343, 0.4882, 0.9393], ["H", "2i", 0.4144, 0.2565, 0.1268], ["H", "2i", 0.4579, 0.8895, 0.3511], ["H", "2i", 0.4789, 0.686, 0.0662], ["O", "2i", 0.0338, 0.3457, 0.993], ["O", "2i", 0.2169, 0.0548, 0.1336], ["O", "2i", 0.2496, 0.5005, 0.6999], ["O", "2i", 0.3112, 0.172, 0.7237], ["O", "2i", 0.2967, 0.2162, 0.5384], ["O", "2i", 0.3016, 0.5416, 0.1375], ["O", "2i", 0.4467, 0.6262, 0.6071], ["O", "2i", 0.4685, 0.0099, 0.1737], ["N", "2i", 0.2288, 0.1885, 0.6306], ["N", "2i", 0.2994, 0.5207, 0.5994]], "relaxed_in": "r²SCAN+rVV10", "starting_structure": "a measured one from the Crystallography Open Database"}, "ground_state": {"method": "r²SCAN+rVV10", "program": "our DFT code", "energy_above_hull_meV_per_atom": 406, "magnetic_order": "none"}, "notes_on_the_results": {"notes": ["VASP then ran DD-RSH-CAM on three of the defect's structures and on the perfect cell, with the atoms held. Those are the states that were stable in r²SCAN or might become so, and the hybrid hasn't tested any other charge. The valence-band top is the perfect cell's highest level, moved by r²SCAN's step from its k-point to the true top, and the gap of 4.7 eV is DD-RSH-CAM's by our DFT code. DD-RSH-CAM's share of exact exchange falls from 100% at short range to 33% at long range, which is the inverse of the crystal's electronic permittivity, and is half way between at 0.4 Å.", "As the Fermi level rises through the gap, the defect's charge goes from 0 to −1. (0/−1) lies 4.21 eV above the valence-band top and 0.53 eV below the conduction-band bottom. No positive state was found to be stable in the gap (though the crossing (+1/0) lies only 0.12 eV inside the valence band).", "Counting from the valence-band top, the study from r²SCAN+rVV10's energies, in HSE06's gap of 3.2 eV, has (+1/0) at 0.12 eV; (0/−1) at 2.90 eV. That puts (+1/0) 3.13 eV and (0/−1) 0.35 eV below HSE06's conduction-band bottom.", "At a charge of 0, with one unpaired electron and 59% of the atoms' spin on one O, one O atom nearby moves 1.0 Å, into the empty site, and then has 1 O at 1.34 Å and 1 C at 1.39 Å. At a charge of −1, one O atom nearby moves 1.1 Å, into the empty site, and then has 1 C at 1.34 Å and 1 O at 1.43 Å.", "At a charge of 0, DD-RSH-CAM leaves a force of 2.0 eV/Å, net of any in the perfect cell, on an atom, so that state might gain up to some tenths of an eV by relaxing.", "The remaining notes are on the crystal's structure and ground state.", "Its volume ends 5% smaller than in the measured structure from which it began. The calculation leaves out thermal and zero-point expansion."]}, "run_times": {"this_property": ["Our DFT code, r²SCAN DFPT permittivity and Born charges with their ground state (76 atoms, 36 k-points, further k-points of its own for the field's response): 1.7 min on 16 vCPUs (Intel Xeon).", "Our DFT code, RPA@r²SCAN dielectric matrix at one q-point with its ground state (76 atoms, 1 k-point, 2,990 empty bands, 100 eV screening cutoff): 4.0 min on 16 vCPUs (Intel Xeon).", "Our DFT code, DD-RSH-CAM single point (76 atoms, 12 k-points): 5.7 min on 32 vCPUs (Intel Xeon).", "Our DFT code, DD-RSH-CAM's screened stand-in single point with band energies (76 atoms, 12 k-points, bands at 4 k-points): 11 min on 32 vCPUs (Intel Xeon).", "Our DFT code, r²SCAN single point, 2 runs (76 atoms): 18 s (18 k-points) and 54 s (60 k-points) on 16 vCPUs (Intel Xeon).", "Our DFT code, r²SCAN single point with band energies, 3 runs (76 atoms): from 26 s (36 k-points, bands at 4 k-points) to 76 s (18 k-points, bands at 70 k-points) on 16 vCPUs (Intel Xeon), summing to 2.5 min.", "Our DFT code, HSE06 single point with band energies (76 atoms, 12 k-points, bands at 4 k-points): 7.5 min on 32 vCPUs (Intel Xeon).", "Our DFT code, r²SCAN DFPT Γ-point phonons, permittivity and Born charges with their ground state (76 atoms, 36 k-points, further k-points of its own for the field's response): 13 min on 16 vCPUs (Intel Xeon).", "pydefect, finite-size charge corrections, 16 runs: 2 to 5 s each on 4 vCPUs, summing to 43 s.", "Its runs, timed or not, include those on the perfect crystal, and the semilocal search for the defect's structures."]}}